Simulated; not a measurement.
{"formula": "C8H8ClCuN2", "space_group": "P-1", "property": "band gap under pressure", "method": {"name": "r²SCAN+rVV10, from cells of slightly less and more volume with the shape and atoms relaxed, at 0 K", "program": "dft", "known_error": "In our tests of r²SCAN on nine mostly stiff crystals without moments, the gap's dE/d ln V was on average 1.0 eV from the measured one and its dE/dP 7 meV per GPa, though a soft crystal's error per GPa can be many times that."}, "notes": ["Its molecules, chains or layers are only weakly bound to one another, so the modulus, and any slope per GPa, is rough.", "The remaining notes are on the crystal's structure and ground state.", "r²SCAN binds monovalent Cu in halides too weakly against divalent Cu and the metal, by 0.3 to 0.5 eV for each Cu atom in our tests against measurement. So it makes the real CuCl, CuBr and CuI unstable, and halides with less Cu too stable.", "r²SCAN+rVV10 puts Cu's and Ag's filled d levels too high, so such a compound's gap is typically 0.6 to 1.1 eV too narrow, and can close."], "values": {"gap_slope_with_pressure_meV_per_GPa": -97.3, "gap_slope_with_log_volume_eV": 1.22, "least_direct_gap_slope_with_log_volume_eV": 1.17, "hydrostatic_bulk_modulus_GPa": 12.6}, "structure": {"cell": {"a": 6.979, "b": 7.355, "c": 9.464, "alpha": 113.62, "beta": 97.05, "gamma": 102.53}, "sites": [["N", "2i", 0.1234, 0.2431, 0.9916], ["N", "2i", 0.2061, 0.4817, 0.9058], ["H", "2i", 0.0664, 0.0543, 0.6374], ["H", "2i", 0.0832, 0.7751, 0.3528], ["H", "2i", 0.1517, 0.9703, 0.287], ["H", "2i", 0.2067, 0.5516, 0.8314], ["H", "2i", 0.291, 0.3476, 0.315], ["H", "2i", 0.3857, 0.0358, 0.6039], ["H", "2i", 0.4809, 0.8868, 0.1174], ["H", "2i", 0.479, 0.2997, 0.5055], ["Cu", "1a", 0, 0, 0], ["Cu", "1g", 0, 0.5, 0.5], ["C", "2i", 0.0254, 0.8592, 0.2932], ["C", "2i", 0.0982, 0.286, 0.8676], ["C", "2i", 0.256, 0.4213, 0.1163], ["C", "2i", 0.3091, 0.5735, 0.0623], ["C", "2i", 0.3329, 0.4638, 0.2725], ["C", "2i", 0.4395, 0.7703, 0.1598], ["C", "2i", 0.4626, 0.6609, 0.3711], ["C", "2i", 0.4852, 0.1889, 0.6843], ["Cl", "2i", 0.1965, 0.7426, 0.7069]], "relaxed_in": "r²SCAN+rVV10", "starting_structure": "a measured one from the Crystallography Open Database"}, "ground_state": {"method": "r²SCAN+rVV10", "program": "dft", "energy_above_hull_meV_per_atom": 170, "band_gap_eV": 3.08, "magnetic_order": "none"}, "notes_on_the_results": {"notes": ["With 2% less and more volume (steps of 0.02 in ln V), and the shape and atoms relaxed, the pressure changes by +0.27 and −0.23 GPa, which is a bulk modulus of 12.6 GPa. Each 1% of volume changes a by 0.59%, b by 0.18% and c by 0.29%, and the angles too.", "The r²SCAN+rVV10 gap changes by −24 meV when squeezed and by +25 meV when stretched, so dE/d ln V is 1.22 eV and dE/dP is −97.3 meV per GPa.", "The least direct gap changes by −23 meV when squeezed and by +24 meV when stretched, so its dE/d ln V is 1.17 eV and its dE/dP is −93.5 meV per GPa.", "The remaining notes are on the crystal's structure and ground state.", "Its volume ends 7% smaller than in the measured structure from which it began. The calculation leaves out thermal and zero-point expansion."]}, "run_times": {"this_property": ["r²SCAN+rVV10 relaxation in a fixed cell, 11 runs (40 atoms, 100 k-points): from 15 s (1 step) to 3.1 min (8 steps) on 16 vCPUs, summing to 12 min.", "r²SCAN+rVV10 single point with band energies, 3 runs (40 atoms, bands at 55 k-points): from 12 s to 14 s (both of those: 24 k-points) on 16 vCPUs (AMD EPYC), summing to 39 s.", "Together these used 3.3 vCPU-hours."]}}